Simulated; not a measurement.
{"material": "amorphous SiO₂/largely crystalline HfO₂ with an oxide layer of 75% Rb and 25% Mg", "family": "dipole layers between amorphous silica and largely crystalline hafnia", "design": {"dopant": "Rb", "codopant": "Mg", "share": 25}, "added_cations_1e14_per_cm2": {"Mg": 1.81, "Rb": 5.44}, "method": "Learned potentials made this structure. NEP89 quenched the two films, and PET-MAD relaxed them, and then, with every mass set to 25 u, melted the middle of the stack at 5000 K, held it at 3200 K for 4.5 ps, cooled it to 1400 K in 9 ps and then to 100 K, and relaxed it. r²SCAN at 500 eV (PAW, Γ point, dipole correction) then relaxed it for up to 12 steps, towards 0.12 eV/Å. Atoms tagged 0 stayed where the potentials put them, and those tagged 2 moved as one body. The undoped stacks' and crystalline oxides' values were calculated beforehand in the DFT code, with the same PAW files. A threshold shift is the vacuum step of a blank, which is the same stack with a layer of HfO₂, less this stack's.", "check_against_measurements": "This method missed its check: for six elements, differences between mean shifts were 0.32 V off, where 0.25 was allowed and predicting no change gives 0.44. That supports a large change's direction, and not its size. The other quantities are unchecked. No measured shift was compared for Rb.", "limits": "There is no silicon channel, gate metal or fixed charge, and the layer was put at the interface by hand. The potentials have no explicit long-range electrostatics. PET-MAD's energies favour large dipoles more than r²SCAN's do, so it probably exaggerates differences between layers. The slab's free faces can set its gap. The melt's height is fixed by an assumed volume for each oxide, which the added thickness mostly repeats.", "note": "This is one small glass. Its step scatters from glass to glass by 0.6 to 1.2 V, depending on the layer, so only the mean of many is a prediction. A state's shares are as the DFT code divides it among the atoms, and another division would give other shares.", "zero_of_the_shifts": "The blank only adds HfO₂ to HfO₂, which should shift nothing, yet its vacuum step lies 0.26 ± 0.05 V from that of the stack with no layer, for an unknown cause. So the zero of these shifts is unsure by about that much, and those from the blank were mostly more negative than the measured ones.", "threshold_shift_of_all_cells_V": {"mean": -1.719, "standard_error": 0.12, "cells": 122, "mean_from_the_stack_with_no_layer": -1.463}, "r2SCAN": {"vacuum_step_hafnia_less_silica_eV": -0.123, "slab_gap_eV": 3.526, "highest_filled_state_shares": {"O": 0.94, "Si": 0.0, "Hf": 0.04, "Rb": 0.02, "Mg": 0.01}, "lowest_empty_state_shares": {"O": 0.67, "Si": 0.28, "Hf": 0.0, "Rb": 0.04, "Mg": 0.01}, "threshold_shift_V": -1.739, "largest_force_left_eV_per_angstrom": 0.103, "dopants": {"Mg": {"effective_coordination_number": 3.51, "oxygen_bond_angstrom": 1.959, "share_of_its_oxygens_on_Si": 0.57, "share_of_its_oxygens_on_Hf": 0.43}, "Rb": {"effective_coordination_number": 5.79, "oxygen_bond_angstrom": 2.974, "share_of_its_oxygens_on_Si": 0.57, "share_of_its_oxygens_on_Hf": 0.46}}, "Si_O_Si_bridges": 45, "oxygens_on_one_Si": 6, "O_O_bonds": 0}, "structure_from_the_learned_potentials": {"cell_angstrom": [10.5, 10.5, 29.0], "elements": "O O O O Si O Si O O O O O Si O O Si Si Si O Si Si O O O Si O Si O O Si O O O Si O O O O O Si Si O O Si O O O O O Si Si O O O O O O Si Si O Si O O O Si Si O O Si O O Si O Hf Hf O O O O O O O O O O O O Hf O O Hf Hf O O O Hf Hf O O Hf O Hf Hf O Hf Hf Hf Hf O O Hf O Hf O O O O O O O O O O Hf O O O O Hf Hf Hf Hf O O O O Hf O Hf O O Hf O O O Rb O Rb Rb Rb Mg Mg O Rb O Rb O", "tags": "0100111100100001010001101111000100100000111011001000101111110001101011012121122222111221122212221112111211211122221211112111212221121222222121111111111111111", "positions_angstrom": [[7.958, 3.794, 7.586], [6.291, 8.614, 9.921], [5.118, 6.359, 5.286], [9.864, 5.05, 6.035], [2.89, 9.691, 9.477], [1.297, 2.985, 10.043], [4.526, 4.72, 9.97], [7.071, 4.665, 13.478], [9.252, 0.925, 7.737], [0.346, 1.408, 5.604], [1.884, 4.628, 13.534], [6.62, 9.999, 7.6], [1.799, 3.466, 8.548], [5.679, 4.941, 7.375], [5.818, 0.955, 5.427], [1.265, 8.05, 11.351], [1.825, 1.175, 6.282], [7.483, 1.078, 11.373], [1.164, 7.209, 6.493], [4.845, 2.131, 5.978], [5.746, 4.946, 5.742], [5.302, 6.184, 9.933], [5.385, 2.742, 13.179], [1.703, 10.051, 6.288], [2.003, 1.744, 10.902], [3.874, 4.878, 11.517], [6.53, 7.126, 10.533], [6.54, 7.181, 12.104], [5.318, 7.782, 7.616], [0.31, 5.913, 7.067], [3.46, 8.271, 5.941], [0.833, 1.296, 11.988], [8.858, 8.914, 8.766], [5.643, 9.071, 8.549], [4.136, 0.405, 13.728], [2.117, 8.838, 8.366], [7.311, 4.863, 5.277], [4.976, 3.59, 5.226], [1.847, 2.175, 7.57], [2.095, 8.552, 6.768], [9.313, 7.462, 9.327], [2.622, 8.769, 10.79], [7.718, 0.742, 9.81], [9.296, 1.217, 6.108], [0.462, 9.197, 12.236], [3.321, 4.12, 9.019], [4.357, 10.012, 8.867], [9.771, 6.56, 8.092], [8.046, 6.703, 9.996], [6.4, 3.652, 8.059], [5.002, 7.804, 6.016], [8.697, 2.614, 5.532], [0.1, 7.533, 10.33], [8.28, 0.032, 5.558], [8.73, 0.268, 12.174], [7.649, 2.648, 11.762], [3.422, 1.951, 11.654], [8.949, 0.015, 9.023], [4.675, 1.359, 12.616], [1.813, 6.749, 12.115], [6.719, 10.214, 5.963], [3.318, 1.574, 5.704], [5.481, 2.404, 7.488], [10.203, 0.081, 10.053], [10.275, 0.07, 11.668], [8.514, 4.124, 6.09], [2.27, 0.629, 9.779], [6.064, 8.851, 5.338], [7.003, 3.095, 13.253], [5.974, 0.643, 11.803], [1.253, 4.799, 7.799], [2.862, 5.603, 12.735], [6.292, 2.304, 21.951], [8.77, 9.026, 19.58], [7.756, 2.302, 23.343], [8.012, 7.26, 18.998], [9.887, 0.583, 19.873], [1.039, 5.805, 21.954], [1.039, 9.309, 21.95], [1.042, 2.308, 21.96], [9.014, 9.318, 21.753], [3.803, 7.558, 23.709], [7.415, 0.838, 16.683], [9.92, 9.144, 17.911], [10.293, 3.992, 20.174], [6.609, 4.05, 23.773], [3.766, 9.319, 21.754], [0.435, 0.506, 17.998], [5.01, 3.98, 20.156], [3.801, 4.056, 23.72], [5.179, 7.553, 22.244], [7.761, 5.801, 23.342], [9.861, 2.56, 17.999], [1.364, 7.557, 23.762], [9.017, 2.305, 21.761], [5.173, 0.555, 22.243], [8.825, 2.425, 16.005], [1.878, 1.897, 18.68], [1.054, 7.08, 16.082], [10.423, 0.558, 22.245], [7.027, 2.045, 19.217], [6.291, 3.857, 18.358], [3.758, 9.141, 19.286], [6.614, 7.552, 23.769], [4.003, 5.843, 19.532], [6.123, 0.56, 18.081], [7.761, 9.306, 23.339], [3.636, 2.411, 19.587], [0.027, 5.728, 18.168], [4.464, 0.536, 19.963], [2.511, 5.805, 23.339], [6.288, 9.304, 21.954], [2.51, 2.306, 23.348], [9.049, 4.056, 23.716], [5.148, 5.468, 17.979], [1.357, 0.555, 23.772], [1.938, 9.592, 18.291], [7.843, 4.377, 19.538], [10.398, 0.942, 16.166], [7.112, 9.921, 19.322], [9.048, 0.554, 23.718], [9.906, 3.94, 15.309], [2.595, 4.292, 19.465], [9.188, 5.868, 19.679], [6.606, 0.555, 23.768], [3.985, 6.255, 13.678], [3.799, 0.558, 23.716], [1.36, 4.059, 23.774], [10.426, 7.558, 22.241], [8.85, 2.49, 19.729], [0.913, 7.645, 17.916], [10.425, 4.054, 22.248], [4.884, 7.604, 20.129], [9.016, 5.807, 21.757], [9.053, 7.559, 23.71], [3.768, 5.802, 21.757], [2.51, 9.309, 23.338], [3.766, 2.31, 21.762], [5.173, 4.051, 22.248], [10.356, 7.583, 20.137], [6.29, 5.8, 21.957], [1.051, 3.867, 18.254], [2.702, 7.218, 18.795], [4.771, 9.553, 17.695], [7.388, 3.704, 16.752], [3.21, 8.669, 15.053], [5.874, 3.764, 9.63], [8.243, 6.147, 15.928], [4.444, 4.132, 15.583], [1.869, 1.973, 14.612], [5.617, 5.726, 12.837], [1.004, 5.147, 15.321], [7.79, 2.148, 14.269], [6.925, 9.89, 14.417], [1.965, 4.103, 16.616], [9.83, 4.585, 12.129], [4.819, 2.376, 17.952]]}, "structure_after_r2SCAN": {"cell_angstrom": [10.5, 10.5, 29.0], "elements": "O O O O Si O Si O O O O O Si O O Si Si Si O Si Si O O O Si O Si O O Si O O O Si O O O O O Si Si O O Si O O O O O Si Si O O O O O O Si Si O Si O O O Si Si O O Si O O Si O Hf Hf O O O O O O O O O O O O Hf O O Hf Hf O O O Hf Hf O O Hf O Hf Hf O Hf Hf Hf Hf O O Hf O Hf O O O O O O O O O O Hf O O O O Hf Hf Hf Hf O O O O Hf O Hf O O Hf O O O Rb O Rb Rb Rb Mg Mg O Rb O Rb O", "tags": "0100111100100001010001101111000100100000111011001000101111110001101011012121122222111221122212221112111211211122221211112111212221121222222121111111111111111", "positions_angstrom": [[7.958, 3.794, 7.586], [6.266, 8.587, 9.928], [5.118, 6.359, 5.286], [9.864, 5.05, 6.035], [2.894, 9.667, 9.49], [1.308, 2.965, 10.038], [4.517, 4.689, 9.973], [7.042, 4.52, 13.573], [9.252, 0.925, 7.737], [0.346, 1.408, 5.604], [1.867, 4.48, 13.495], [6.62, 9.999, 7.6], [1.799, 3.466, 8.548], [5.679, 4.941, 7.375], [5.818, 0.955, 5.427], [1.276, 7.989, 11.359], [1.825, 1.175, 6.282], [7.474, 1.02, 11.382], [1.164, 7.209, 6.493], [4.845, 2.131, 5.978], [5.746, 4.946, 5.742], [5.277, 6.158, 9.9], [5.343, 2.642, 13.156], [1.703, 10.051, 6.288], [1.994, 1.712, 10.897], [3.855, 4.826, 11.501], [6.5, 7.084, 10.522], [6.513, 7.08, 12.096], [5.318, 7.782, 7.616], [0.31, 5.913, 7.067], [3.46, 8.271, 5.941], [0.814, 1.263, 11.968], [8.858, 8.914, 8.766], [5.643, 9.071, 8.549], [4.12, 0.266, 13.688], [2.117, 8.838, 8.366], [7.311, 4.863, 5.277], [4.976, 3.59, 5.226], [1.847, 2.175, 7.57], [2.095, 8.552, 6.768], [9.306, 7.456, 9.334], [2.626, 8.712, 10.778], [7.723, 0.73, 9.807], [9.296, 1.217, 6.108], [0.475, 9.154, 12.224], [3.326, 4.104, 8.993], [4.357, 10.012, 8.867], [9.771, 6.56, 8.092], [8.026, 6.699, 9.98], [6.4, 3.652, 8.059], [5.002, 7.804, 6.016], [8.697, 2.614, 5.532], [0.099, 7.498, 10.331], [8.28, 0.032, 5.558], [8.727, 0.187, 12.142], [7.628, 2.585, 11.785], [3.413, 1.877, 11.645], [8.955, 0.011, 9.028], [4.654, 1.252, 12.601], [1.814, 6.684, 12.128], [6.719, 10.214, 5.963], [3.318, 1.574, 5.704], [5.481, 2.404, 7.488], [10.22, 0.058, 10.038], [10.279, 0.021, 11.654], [8.514, 4.124, 6.09], [2.25, 0.596, 9.771], [6.064, 8.851, 5.338], [6.965, 2.952, 13.294], [5.963, 0.566, 11.773], [1.253, 4.799, 7.799], [2.841, 5.503, 12.752], [6.23, 1.773, 21.93], [8.724, 8.511, 19.564], [7.695, 1.77, 23.323], [7.985, 6.737, 18.98], [9.846, 0.069, 19.847], [0.977, 5.273, 21.934], [0.977, 8.777, 21.93], [0.98, 1.776, 21.94], [8.953, 8.786, 21.732], [3.741, 7.027, 23.689], [7.337, 0.383, 16.582], [9.884, 8.647, 17.903], [10.256, 3.465, 20.145], [6.547, 3.518, 23.752], [3.704, 8.787, 21.734], [0.389, 0.007, 17.964], [4.958, 3.449, 20.131], [3.739, 3.525, 23.7], [5.117, 7.021, 22.224], [7.7, 5.27, 23.322], [9.807, 2.062, 17.969], [1.302, 7.026, 23.742], [8.955, 1.774, 21.741], [5.111, 0.023, 22.222], [8.782, 2.002, 15.983], [1.838, 1.39, 18.625], [1.005, 6.662, 16.086], [10.361, 0.026, 22.225], [6.989, 1.519, 19.18], [6.25, 3.345, 18.365], [3.735, 8.623, 19.256], [6.552, 7.021, 23.748], [3.954, 5.326, 19.523], [6.084, 0.067, 18.012], [7.7, 8.774, 23.319], [3.589, 1.886, 19.561], [-0.018, 5.214, 18.138], [4.424, 0.011, 19.929], [2.449, 5.273, 23.319], [6.227, 8.772, 21.934], [2.448, 1.774, 23.328], [8.987, 3.525, 23.696], [5.122, 4.965, 17.982], [1.296, 0.023, 23.751], [1.904, 9.089, 18.261], [7.795, 3.848, 19.55], [10.368, 0.48, 16.13], [7.09, 9.407, 19.223], [8.986, 0.022, 23.697], [9.876, 3.503, 15.273], [2.55, 3.771, 19.437], [9.148, 5.333, 19.664], [6.544, 0.023, 23.748], [3.967, 6.124, 13.71], [3.738, 0.026, 23.696], [1.299, 3.527, 23.754], [10.364, 7.026, 22.22], [8.806, 1.961, 19.712], [0.873, 7.153, 17.936], [10.363, 3.522, 22.228], [4.835, 7.085, 20.104], [8.954, 5.276, 21.736], [8.992, 7.027, 23.69], [3.707, 5.271, 21.736], [2.448, 8.778, 23.318], [3.704, 1.778, 21.742], [5.112, 3.519, 22.227], [10.32, 7.052, 20.108], [6.228, 5.269, 21.937], [1.01, 3.361, 18.231], [2.673, 6.704, 18.763], [4.724, 9.048, 17.645], [7.382, 3.272, 16.771], [3.119, 8.487, 15.204], [5.878, 3.751, 9.625], [8.164, 5.808, 16.089], [4.388, 3.828, 15.587], [1.801, 1.662, 14.626], [5.626, 5.631, 12.901], [0.948, 4.767, 15.348], [7.678, 1.892, 14.247], [6.796, 9.547, 14.238], [1.924, 3.666, 16.594], [9.789, 4.483, 12.225], [4.773, 1.869, 17.92]]}, "run_times": ["melt and quench of 2 cells with the learned potential PET-MAD, 64 runs (157 atoms): 2,213 to 6,063 s each on 4 vCPUs (AMD EPYC, Intel Xeon).", "r²SCAN relaxation, 122 runs (157 atoms): 121 to 1,077 s each on 16 vCPUs (AMD EPYC, Intel Xeon).", "HSE06 single point, 4 runs (157 atoms): 434 to 821 s each on 16 vCPUs (AMD EPYC, Intel Xeon)."]}